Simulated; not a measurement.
{"material": "amorphous SiO₂/largely crystalline HfO₂ with an oxide layer of 50% V and 50% Y, at 3.6×10¹⁴ cations/cm²", "family": "thinner and thicker dipole layers between amorphous silica and largely crystalline hafnia", "design": {"dopant": "V", "codopant": "Y", "share": 50, "cations": 4}, "added_cations_1e14_per_cm2": {"V": 1.81, "Y": 1.81}, "method": "Learned potentials made this structure. NEP89 quenched the two films, and PET-MAD relaxed them, and then, with every mass set to 25 u, melted the middle of the stack at 5000 K, held it at 3200 K for 4.5 ps, cooled it to 1400 K in 9 ps and then to 100 K, and relaxed it. r²SCAN at 500 eV (PAW, Γ point, dipole correction) then relaxed it for up to 12 steps, towards 0.12 eV/Å. Atoms tagged 0 stayed where the potentials put them, and those tagged 2 moved as one body. The undoped stacks' and crystalline oxides' values were calculated beforehand in the DFT code, with the same PAW files. A threshold shift is the vacuum step of a blank, which is the same stack with a layer of HfO₂, less this stack's. The blank's layer has as many cations as this one. What HSE06 adds to the blank is taken from a blank with eight. No cell was tested for whether bonds still join the silica to the hafnia.", "check_against_measurements": "At this dose the method failed its check. With La, Al and Y, mean shifts from the blank were 0.165 V off, where predicting no shift gives 0.166, though the three came out in the measured order. From the stack with no layer, which wasn't the check's zero, they were 0.05 V off. The measured values were interpolated or scaled from other doses, and the other elements and quantities are unchecked at this one. No measured shift was compared for V. Measured with Y alone, in other stacks: −0.14 V for 0.1 nm of its oxide, and −0.22 V for 0.7 nm (Zheng et al., IEEE Transactions on Electron Devices, 2022).", "limits": "There is no silicon channel, gate metal or fixed charge, and the layer was put at the interface by hand. The potentials have no explicit long-range electrostatics. PET-MAD's energies favour large dipoles more than r²SCAN's do, so it probably exaggerates differences between layers. The slab's free faces can set its gap. The melt's height is fixed by an assumed volume for each oxide, which the added thickness mostly repeats.", "note": "This is one small glass. Its step scatters from glass to glass by 0.6 to 1.2 V, depending on the layer, so only the mean of many is a prediction. A state's shares are as the DFT code divides it among the atoms, and another division would give other shares.", "zero_of_the_shifts": "The blank only adds HfO₂ to HfO₂, which should shift nothing, yet its vacuum step lies 0.21 ± 0.05 V from that of the stack with no layer, for an unknown cause. So the zero of these shifts is unsure by about that much, and those from the blank were mostly more negative than the measured ones. This layer's mean shift is negative from the blank and positive from the stack with no layer, so the calculation doesn't show which way it moves a threshold.", "threshold_shift_of_all_cells_V": {"mean": -0.202, "standard_error": 0.075, "cells": 128, "mean_from_the_stack_with_no_layer": 0.011}, "r2SCAN": {"vacuum_step_hafnia_less_silica_eV": -0.235, "slab_gap_eV": 2.244, "highest_filled_state_shares": {"O": 0.94, "Si": 0.0, "Hf": 0.05, "Y": 0.0, "V": 0.0}, "lowest_empty_state_shares": {"O": 0.27, "Si": 0.01, "Hf": 0.01, "Y": 0.02, "V": 0.68}, "threshold_shift_V": -1.403, "largest_force_left_eV_per_angstrom": 0.085, "dopants": {"V": {"effective_coordination_number": 3.84, "oxygen_bond_angstrom": 1.711, "share_of_its_oxygens_on_Si": 0.25, "share_of_its_oxygens_on_Hf": 0.62}, "Y": {"effective_coordination_number": 4.73, "oxygen_bond_angstrom": 2.239, "share_of_its_oxygens_on_Si": 0.5, "share_of_its_oxygens_on_Hf": 0.5}}, "Si_O_Si_bridges": 42, "oxygens_on_one_Si": 12, "O_O_bonds": 0}, "HSE06_on_that_structure": {"vacuum_step_hafnia_less_silica_eV": -0.322, "slab_gap_eV": 3.42}, "structure_from_the_learned_potentials": {"cell_angstrom": [10.5, 10.5, 28.0], "elements": "O O Si O Si O Si O O O O Si O Si O O Si O O O O O O Si O O O O Si O O O Si Si Si O O Si O O Si O Si O O Si Si O O Si O Si Si O Si Si O O O O O O O O O O O Si O O Si Si O O Hf Hf O O O Hf Hf O O O O Hf Hf O Hf O Hf Hf O O O O O O O Hf Hf O O O O O O O O O Hf Hf O O O Hf Hf O O Hf O Hf O O O O Hf O Hf Hf O Hf Hf O O O O O Hf O Hf O O O O O Y O O O V O Y O O V", "tags": "000011001110110101010000001100001000010110110011101011110100011001001010111221221112122122212111212211112111122112121222212221112221122212121221111111111111", "positions_angstrom": [[2.664, 7.051, 7.434], [5.564, 3.476, 7.905], [6.219, 0.589, 6.935], [2.446, 10.055, 8.845], [5.261, 6.701, 14.021], [6.472, 10.213, 10.013], [6.163, 3.412, 6.404], [1.375, 8.033, 5.401], [6.867, 10.323, 12.575], [6.588, 6.869, 10.061], [9.511, 8.868, 11.425], [8.824, 4.387, 7.222], [9.378, 7.67, 13.989], [5.516, 2.532, 11.358], [7.292, 1.156, 8.047], [0.179, 6.409, 12.041], [5.41, 6.345, 5.911], [4.028, 6.967, 9.857], [6.736, 7.254, 5.602], [0.69, 10.43, 10.299], [0.376, 8.959, 7.652], [8.032, 5.595, 7.902], [9.531, 3.603, 8.463], [0.558, 3.048, 8.485], [3.46, 4.846, 8.483], [6.916, 9.828, 6.2], [3.793, 7.277, 14.437], [6.806, 2.284, 10.411], [0.179, 8.973, 6.054], [4.008, 6.889, 5.217], [3.392, 2.081, 8.505], [5.607, 4.732, 5.587], [2.382, 7.746, 15.066], [7.649, 8.38, 6.392], [3.836, 6.4, 8.361], [9.908, 4.815, 6.082], [5.872, 1.86, 5.938], [7.026, 0.254, 14.135], [5.21, 6.528, 7.51], [0.987, 7.926, 9.978], [9.784, 10.432, 11.192], [7.77, 8.082, 8.003], [5.241, 7.209, 10.943], [9.166, 6.777, 9.899], [9.162, 8.438, 5.755], [3.307, 0.58, 7.883], [7.841, 6.805, 9.002], [9.932, 0.904, 12.452], [1.85, 9.175, 14.586], [0.934, 4.253, 5.976], [6.432, 7.724, 14.459], [4.21, 3.451, 8.769], [7.386, 0.99, 9.628], [4.737, 0.996, 11.478], [1.048, 9.266, 9.108], [5.737, 10.141, 11.443], [0.987, 2.714, 5.355], [4.39, 3.293, 10.411], [1.383, 4.032, 7.506], [1.86, 5.415, 5.343], [4.829, 0.07, 7.631], [1.167, 2.903, 9.947], [8.864, 0.672, 10.101], [2.594, 0.757, 6.428], [7.766, 3.491, 6.423], [5.223, 6.431, 12.353], [0.278, 0.039, 5.547], [2.464, 6.873, 5.814], [4.951, 8.763, 11.422], [0.528, 1.597, 7.736], [10.214, 7.441, 10.941], [1.073, 1.298, 6.206], [5.564, 5.306, 14.78], [3.569, 5.028, 17.448], [5.482, 4.465, 17.454], [2.41, 8.712, 22.362], [0.94, 8.714, 20.969], [1.957, 1.717, 12.954], [8.911, 8.723, 20.762], [2.412, 1.71, 22.362], [3.505, 8.332, 18.59], [5.032, 0.305, 19.15], [8.109, 9.993, 15.068], [1.265, 10.463, 22.783], [2.284, 10.258, 18.468], [2.411, 5.208, 22.36], [10.328, 3.461, 21.247], [0.439, 4.918, 18.014], [7.665, 5.213, 22.346], [3.709, 6.96, 22.732], [5.074, 6.962, 21.256], [2.359, 4.919, 18.927], [3.708, 10.461, 22.737], [4.709, 9.2, 16.977], [8.363, 2.613, 18.102], [6.08, 3.216, 16.14], [8.911, 1.712, 20.764], [0.136, 3.571, 13.518], [0.943, 5.21, 20.964], [5.072, 10.462, 21.259], [8.93, 4.554, 17.442], [10.144, 8.547, 16.686], [9.343, 6.123, 16.17], [7.192, 5.306, 17.874], [3.657, 8.716, 20.776], [2.124, 2.964, 18.961], [9.708, 0.3, 17.528], [3.851, 1.255, 16.727], [6.733, 0.781, 17.021], [6.186, 8.713, 20.963], [5.075, 3.461, 21.256], [8.667, 1.499, 16.276], [5.236, 3.139, 19.018], [6.189, 1.71, 20.97], [8.265, 5.052, 13.677], [10.33, 6.962, 21.245], [8.896, 8.984, 18.449], [8.962, 6.965, 22.714], [6.518, 10.46, 22.781], [7.664, 8.713, 22.348], [8.914, 5.214, 20.761], [10.055, 5.895, 13.913], [1.264, 3.462, 22.783], [8.96, 10.465, 22.725], [3.661, 1.709, 20.776], [9.987, 7.316, 18.994], [0.594, 6.887, 17.287], [2.044, 6.955, 18.919], [7.666, 1.711, 22.352], [10.326, 10.465, 21.249], [3.709, 3.457, 22.732], [8.14, 7.929, 15.476], [3.322, 1.422, 18.724], [6.189, 5.213, 20.962], [6.519, 3.465, 22.777], [1.267, 6.959, 22.778], [4.841, 7.083, 19.176], [8.959, 3.464, 22.718], [6.932, 3.81, 14.372], [3.66, 5.208, 20.776], [6.918, 1.482, 18.969], [0.942, 1.713, 20.967], [6.52, 6.964, 22.776], [7.76, 10.37, 19.386], [5.486, 0.114, 14.721], [1.28, 6.508, 15.112], [2.37, 1.513, 10.892], [0.085, 1.37, 15.203], [8.799, 3.48, 15.785], [5.82, 3.182, 12.741], [0.39, 1.961, 13.575], [7.539, 8.244, 17.372], [1.109, 10.155, 16.408], [7.593, 1.755, 14.332], [2.395, 8.01, 16.743], [5.164, 0.189, 16.436]]}, "structure_after_r2SCAN": {"cell_angstrom": [10.5, 10.5, 28.0], "elements": "O O Si O Si O Si O O O O Si O Si O O Si O O O O O O Si O O O O Si O O O Si Si Si O O Si O O Si O Si O O Si Si O O Si O Si Si O Si Si O O O O O O O O O O O Si O O Si Si O O Hf Hf O O O Hf Hf O O O O Hf Hf O Hf O Hf Hf O O O O O O O Hf Hf O O O O O O O O O Hf Hf O O O Hf Hf O O Hf O Hf O O O O Hf O Hf Hf O Hf Hf O O O O O Hf O Hf O O O O O Y O O O V O Y O O V", "tags": "000011001110110101010000001100001000010110110011101011110100011001001010111221221112122122212111212211112111122112121222212221112221122212121221111111111111", "positions_angstrom": [[2.664, 7.051, 7.434], [5.564, 3.476, 7.905], [6.219, 0.589, 6.935], [2.446, 10.055, 8.845], [5.058, 6.624, 13.927], [6.368, 10.153, 9.899], [6.163, 3.412, 6.404], [1.375, 8.033, 5.401], [6.863, 10.313, 12.4], [6.574, 6.822, 10.048], [9.538, 8.81, 11.392], [8.824, 4.387, 7.222], [9.096, 7.546, 13.693], [5.45, 2.45, 11.324], [7.292, 1.156, 8.047], [0.176, 6.304, 11.943], [5.41, 6.345, 5.911], [4.007, 6.972, 9.84], [6.736, 7.254, 5.602], [0.668, 10.413, 10.268], [0.376, 8.959, 7.652], [8.032, 5.595, 7.902], [9.531, 3.603, 8.463], [0.558, 3.048, 8.485], [3.46, 4.846, 8.483], [6.916, 9.828, 6.2], [3.547, 7.156, 14.227], [6.786, 2.191, 10.451], [0.179, 8.973, 6.054], [4.008, 6.889, 5.217], [3.392, 2.081, 8.505], [5.607, 4.732, 5.587], [2.114, 7.651, 14.792], [7.649, 8.38, 6.392], [3.836, 6.4, 8.361], [9.908, 4.815, 6.082], [5.872, 1.86, 5.938], [6.909, 0.208, 13.973], [5.21, 6.528, 7.51], [1.021, 7.9, 9.951], [9.759, 10.37, 11.15], [7.77, 8.082, 8.003], [5.219, 7.136, 10.928], [9.175, 6.777, 9.845], [9.162, 8.438, 5.755], [3.307, 0.58, 7.883], [7.831, 6.798, 8.996], [9.896, 0.88, 12.379], [1.581, 9.068, 14.278], [0.934, 4.253, 5.976], [6.195, 7.703, 14.279], [4.21, 3.451, 8.769], [7.342, 0.916, 9.619], [4.653, 0.921, 11.384], [1.054, 9.252, 9.104], [5.671, 10.076, 11.347], [0.987, 2.714, 5.355], [4.396, 3.29, 10.388], [1.383, 4.032, 7.506], [1.86, 5.415, 5.343], [4.829, 0.07, 7.631], [1.171, 2.883, 9.94], [8.813, 0.54, 10.047], [2.594, 0.757, 6.428], [7.766, 3.491, 6.423], [5.112, 6.278, 12.28], [0.278, 0.039, 5.547], [2.464, 6.873, 5.814], [4.946, 8.676, 11.431], [0.528, 1.597, 7.736], [10.238, 7.394, 10.894], [1.073, 1.298, 6.206], [5.385, 5.286, 14.799], [3.2, 4.918, 17.084], [5.154, 4.468, 17.104], [2.055, 8.59, 22.027], [0.585, 8.593, 20.634], [1.893, 1.757, 12.966], [8.556, 8.601, 20.426], [2.057, 1.588, 22.027], [3.213, 8.243, 18.279], [4.717, 0.212, 18.803], [7.99, 9.934, 14.882], [0.91, 10.341, 22.448], [2.025, 10.192, 18.143], [2.056, 5.086, 22.025], [9.973, 3.339, 20.912], [0.169, 4.83, 17.708], [7.31, 5.092, 22.011], [3.354, 6.839, 22.397], [4.719, 6.84, 20.921], [2.07, 4.821, 18.619], [3.353, 10.339, 22.402], [4.446, 9.095, 16.666], [8.124, 2.559, 17.893], [5.827, 3.086, 15.976], [8.556, 1.59, 20.429], [-0.057, 3.551, 13.376], [0.588, 5.089, 20.628], [4.717, 10.34, 20.924], [8.629, 4.525, 17.277], [9.847, 8.458, 16.42], [9.049, 6.046, 15.904], [6.873, 5.248, 17.605], [3.302, 8.594, 20.441], [1.804, 2.871, 18.656], [9.473, 0.205, 17.348], [3.594, 1.152, 16.371], [6.507, 0.696, 16.746], [5.832, 8.591, 20.628], [4.72, 3.339, 20.921], [8.48, 1.45, 16.117], [4.877, 3.06, 18.683], [5.834, 1.588, 20.635], [8.015, 4.963, 13.414], [9.975, 6.84, 20.91], [8.571, 8.882, 18.196], [8.607, 6.844, 22.379], [6.164, 10.338, 22.446], [7.309, 8.592, 22.013], [8.56, 5.092, 20.426], [9.805, 5.783, 13.715], [0.909, 3.34, 22.448], [8.605, 10.343, 22.39], [3.306, 1.587, 20.441], [9.618, 7.146, 18.68], [0.312, 6.796, 17.014], [1.724, 6.877, 18.617], [7.311, 1.589, 22.017], [9.971, 10.343, 20.914], [3.354, 3.336, 22.397], [7.942, 7.858, 15.246], [3.051, 1.383, 18.37], [5.834, 5.092, 20.627], [6.164, 3.344, 22.442], [0.912, 6.838, 22.442], [4.502, 6.932, 18.823], [8.604, 3.342, 22.382], [6.764, 3.737, 14.278], [3.306, 5.086, 20.441], [6.621, 1.416, 18.684], [0.588, 1.591, 20.632], [6.166, 6.842, 22.441], [7.406, 10.271, 19.088], [5.349, 0.037, 14.464], [1.021, 6.409, 14.88], [2.317, 1.474, 10.923], [-0.053, 1.38, 15.111], [8.553, 3.452, 15.601], [5.621, 3.087, 12.727], [0.291, 1.967, 13.504], [7.23, 8.163, 17.104], [0.862, 10.037, 16.166], [7.463, 1.708, 14.178], [2.102, 7.956, 16.455], [4.924, 0.094, 16.172]]}, "run_times": ["melt and quench of 2 cells with the learned potential PET-MAD, 64 runs (156 atoms): 1,928 to 7,287 s each on 4 vCPUs (AMD EPYC, Intel Xeon).", "r²SCAN relaxation, 128 runs (156 atoms): 80 to 894 s each on 16 vCPUs (AMD EPYC, Intel Xeon).", "HSE06 single point, 4 runs (156 atoms): 507 to 569 s each on 16 vCPUs (AMD EPYC)."]}